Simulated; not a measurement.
{"formula": "C12H12N2O4", "space_group": "Cc", "property": "refractive index and optical absorption", "method": {"name": "r²SCAN+rVV10 by independent particles, moved to HSE06's gap, without excitons, local fields, phonons or spin–orbit coupling", "program": "dft", "known_error": "In our tests on three crystals of molecules or rare-gas atoms the refractive index was 6 to 9% too high, partly because their relaxed cells are denser than the measured ones."}, "notes": ["Local fields, which are strong in a molecule or a molecular ion, would lower the index most along its bonds, and can halve the birefringence, though they hardly changed a carbonate's.", "The onsets rest on HSE06's gap, which is too narrow in such crystals, and leave out excitons, which lower a real edge and so take back much of that error, or reverse it. In our two tests, that gap lay 0.3 and 0.4 eV above the measured edge of absorption.", "Coordinates of k are in the reciprocal axes of the conventional cell.", "The remaining notes are on the crystal's structure and ground state.", "In a crystal of molecules, the gap in r²SCAN+rVV10 was typically 35 to 45% narrower than by G₀W₀ in our tests."], "values": {"refractive_index_at_long_wavelengths": 1.75, "electronic_permittivity": 3.06, "refractive_index_at_589_nm": 1.79, "refractive_index_at_589_nm_by_polarisation": {"along a": 1.62, "perpendicular to the ab plane": 1.8, "along b": 1.95}, "birefringence_at_long_wavelengths": 0.285, "birefringence_at_589_nm": 0.329, "abbe_number": 22, "onset_of_direct_absorption_at_1_per_μm_eV": 4.52, "onset_above_band_gap_eV": 0.08, "onset_of_direct_absorption_at_10_per_μm_eV": 4.52, "direct_absorption_at_589_nm_per_μm": 0, "efficiency_of_an_ideal_solar_cell_0.5_μm_thick_by_direct_absorption_percent": 0.0}, "structure": {"cell": {"a": 4.12, "b": 22.68, "c": 11.721, "beta": 97.48}, "sites": [["C", "4a", 0, 0.0608, 0], ["C", "4a", 0.0025, 0.2675, 0.3161], ["C", "4a", 0.0706, 0.157, 0.1079], ["C", "4a", 0.1458, 0.2899, 0.1284], ["C", "4a", 0.1517, 0.0979, 0.0995], ["C", "4a", 0.2179, 0.4243, 0.8799], ["C", "4a", 0.2019, 0.1891, 0.2042], ["C", "4a", 0.3645, 0.0716, 0.1876], ["C", "4a", 0.4106, 0.1631, 0.2919], ["C", "4a", 0.4088, 0.1765, 0.8339], ["C", "4a", 0.4226, 0.1334, 0.7451], ["C", "4a", 0.4941, 0.1037, 0.2835], ["H", "4a", 0.06, 0.3767, 0.0827], ["H", "4a", 0.2986, 0.4675, 0.8535], ["H", "4a", 0.2737, 0.0512, 0.8734], ["H", "4a", 0.3228, 0.1644, 0.9139], ["H", "4a", 0.3413, 0.4722, 0.5318], ["H", "4a", 0.3464, 0.4119, 0.4376], ["H", "4a", 0.4358, 0.3971, 0.9023], ["H", "4a", 0.4248, 0.0251, 0.1817], ["H", "4a", 0.4003, 0.3221, 0.5417], ["H", "4a", 0.4196, 0.0362, 0.4741], ["H", "4a", 0.4939, 0.2663, 0.8806], ["H", "4a", 0.5079, 0.1882, 0.3675], ["O", "4a", 0.0673, 0.4295, 0.9826], ["O", "4a", 0.238, 0.0303, 0.9448], ["O", "4a", 0.2634, 0.2761, 0.0416], ["O", "4a", 0.3392, 0.0811, 0.7494], ["N", "4a", 0.0427, 0.346, 0.1478], ["N", "4a", 0.1102, 0.2496, 0.2162]], "relaxed_in": "r²SCAN+rVV10", "starting_structure": "a measured one from the Crystallography Open Database"}, "ground_state": {"method": "r²SCAN+rVV10", "program": "dft", "energy_above_hull_meV_per_atom": 196, "magnetic_order": "none"}, "notes_on_the_results": {"notes": ["Every transition is moved up by 0.83 eV, which makes the least direct gap 4.52 eV, as in HSE06. The band gap in HSE06 is 4.45 eV, and without phonons nothing is absorbed between the two.", "The transition across r²SCAN+rVV10's least direct gap, at a point near k = (0.47, 0.58, 0.28), is weak: its Kane energy 2|p|²/m is 0.74 eV, as a mean over polarisations. That is summed over the 2 transitions within about 0.03 eV of the lowest. The first transition at that point whose mean Kane energy is 1 eV or more lies 0.99 eV higher. But absorption is strong just above that gap, so the transition across the least direct gap doesn't describe the edge.", "The polarisations' onsets lie close together: their spread, from where one reaches 1 per μm to where all do, is 0.06 eV.", "Up to 12 eV, the mean ε₂, smoothed by 0.1 eV, has peaks of 4.2 at 4.6 eV, 4.3 at 5.8 eV, 2.4 at 7.5 eV and 1.1 at 8.4 eV.", "The remaining notes are on the crystal's structure and ground state.", "Its volume ends 6% smaller than in the measured structure from which it began. The calculation leaves out thermal and zero-point expansion."]}, "run_times": {"this_property": ["HSE06 single point with band energies (60 atoms, 10 k-points, bands at 5 k-points): 51 s on 16 vCPUs (Intel Xeon).", "r²SCAN+rVV10 single point with independent-particle optics (60 atoms, 40 k-points, 20-point k-mesh for the optics, 231 bands, k·p interpolation between the k-points): 54 s on 16 vCPUs (Intel Xeon).", "r²SCAN+rVV10 single point with independent-particle optics (60 atoms, 40 k-points, 1 k-point for the optics, 88 empty bands): 53 s on 16 vCPUs (Intel Xeon).", "Together these used 42 vCPU-minutes."]}}